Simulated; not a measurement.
{"formula": "YAuTe2", "space_group": "Ima2", "property": "spin–orbit splittings at the band edges", "method": {"name": "r²SCAN with spin–orbit coupling", "program": "dft", "known_error": "In our tests on 11 semiconductors with no atom heavier than tellurium, r²SCAN's split-off energies were typically 5% under the measured ones (in Carrier and Wei, arXiv:cond-mat/0403409), while its gaps are usually too narrow, and its spin splittings have had only one test against measurement (Sakano et al., arXiv:1205.3005)."}, "notes": ["The bands, and so the gap, were made self-consistent with spin–orbit coupling, with no atom moved.", "Coordinates of k are in the reciprocal axes of the conventional cell.", "The remaining notes are on the crystal's structure and ground state.", "The ground state's two gaps alone don't show whether spin–orbit coupling has inverted the bands.", "Without spin–orbit coupling, a narrow gap in r²SCAN+rVV10 of a compound of Sb, Te, Hg or Tl can be too wide as well as too narrow.", "With spin–orbit coupling a gap in r²SCAN+rVV10 is usually too narrow, unless the bands are inverted, so it needn't be nearer the real one than the gap without."], "caution": "Some of these results are doubtful; see the notes after them.", "values": {"r²SCAN_gap_without_the_coupling_eV": 0.25, "r²SCAN_gap_with_the_coupling_eV": 0.09, "valence_top_at": "near k = (0.3, 0, 0.22)", "conduction_bottom_at": "near k = (0.46, 0.51, 0)", "valence_spin_splitting_meV": 81, "conduction_spin_splitting_meV": 130, "conduction_spin_splitting_coefficient_α_eV_Å": 3.1}, "structure": {"cell": {"a": 8.139, "b": 4.108, "c": 13.119}, "sites": [["Y", "4b", 0.25, 0.0124, 0], ["Au", "4a", 0, 0, 0.1868], ["Te", "4a", 0, 0, 0.4119], ["Te", "4b", 0.25, 0.5642, 0.1835]], "relaxed_in": "r²SCAN+rVV10", "starting_structure": "a calculated one from the Alexandria database"}, "ground_state": {"method": "r²SCAN+rVV10", "program": "dft", "energy_above_hull_meV_per_atom": 32, "magnetic_order": "none"}, "notes_on_the_results": {"notes": ["In so narrow a gap the coupling may have inverted the bands, which this calculation doesn't check.", "r²SCAN's gap with the coupling, 0.09 eV, is well under HSE06's with spin–orbit coupling, 0.32, which can make the spin splittings many times too large.", "Without the coupling, neither edge is a threefold level that lies clear of the other bands, so no split-off energy is given.", "Spins at the valence edge: the band's two branches lie 81 meV apart, with their spins along [0 1 0]. The edge is a valley away from the k-points at which time reversal makes them meet, so it has no linear coefficient. Of such points the band comes nearest to the edge at Γ, 133 meV lower, near which its branches part by 2αk, with α of 0.81 eV Å along [1 0 0], 0.19 along [0 1 0], and next to nothing at right angles to both.", "Spins at the conduction edge: the band's two branches lie 127 meV apart. The edge lies 0.035 Å⁻¹ from the zone-boundary point k = (0.5, 0.5, 0), where time reversal makes them meet, and 62 meV lower than the band there. Near that point they part by 2αk, with a linear coefficient α of 3.06 eV Å roughly along [3 −1 0], 0.56 roughly along [0 1 0], and next to nothing at right angles to both. The spins keep mostly to one axis, roughly along [1 3 0]. Their component along it makes up 99% of their squared length, with each direction of k weighted by its splitting squared. The points that are equivalent to it, or nearly, have other axes, and over them all the share is 72%. Rashba's pattern makes up 34% of the spins' squared length, with the same weights."]}, "run_times": {"this_property": ["r²SCAN single point, 2 runs (8 atoms): 9 s (48 k-points) and 21 s (189 k-points) on 4 vCPUs (AMD EPYC).", "r²SCAN single point with band energies (8 atoms, 128 k-points, bands at 118 k-points): 13 s on 16 vCPUs (AMD EPYC).", "r²SCAN single point with band energies, 3 runs (8 atoms, 128 k-points): from 19 s (bands at 20 k-points) to 24 s (bands at 35 k-points) on 4 vCPUs (AMD EPYC), summing to 64 s.", "r²SCAN+SOC single point with band energies (8 atoms, 80 k-points, with a search for the band edges over many further k-points): 43 s on 16 vCPUs (AMD EPYC).", "Together these used 21 vCPU-minutes."]}}